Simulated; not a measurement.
{"formula": "GdUTe6", "space_group": "Amm2", "property": "Mössbauer parameters", "of": {"nucleus": "155Gd"}, "method": {"name": "r²SCAN+rVV10", "program": "dft", "known_error": "These runs use the DFT code's usual PAW data, as the ground state did."}, "notes": ["The parameters are for atoms at rest. Velocities are for the γ ray of 86.5 keV. The coupling is eQVzz, for the ground level's tabulated quadrupole moment Q of +1270 mb (Stone, IAEA, INDC(NDS)-0833, 2021).", "The isomer shift is against a source in SmPd₃, from the density at the nucleus by a straight line that is fitted to the measured shifts of 17 sites. Thirteen of those sites are in closely related silicides, and none is in an oxide. In our tests on three metals, Vzz was 0.4 to 1.6 times the measured one.", "Spin–orbit coupling is left out, which can move the gradients at and beside Gd, U and Te. In our tests it moved some heavy elements' by next to nothing, and Bi's in Bi₂Se₃ by over half.", "The gradients are those of the magnetic state, whose order, uneven filling of the orbitals or slight distortion can give a site a gradient or an asymmetry that the structure's symmetry forbids.", "A range runs over a site's atoms, which the magnetic state makes differ.", "The remaining notes are on the crystal's structure and ground state.", "A partly filled 5f shell has several states in r²SCAN, and a calculation can end in one that is up to 0.1 eV per atom above the lowest, with another gap and another ranking of the magnetic orders. In our tests, r²SCAN's volumes for metals with moments on uranium ran from 4% too small to 7% too large.", "DFT can miss strong correlation in the 5f bands of uranium, so the real states at the Fermi level may be quite different.", "r²SCAN+rVV10 can give a metal moments that are too large, or that the real one lacks, and can choose the wrong order."], "caution": "Some of these results are doubtful; see the notes after them.", "structure": {"cell": {"a": 4.377, "b": 4.333, "c": 25.724}, "sites": [["Gd", "2a", 0, 0, 0], ["U", "2b", 0.5, 0, 0.3369], ["Te", "2a", 0, 0, 0.2409], ["Te", "2a", 0, 0, 0.5961], ["Te", "2a", 0, 0, 0.8737], ["Te", "2b", 0.5, 0, 0.0963], ["Te", "2b", 0.5, 0, 0.4633], ["Te", "2b", 0.5, 0, 0.7409]], "relaxed_in": "r²SCAN+rVV10", "starting_structure": "a calculated one, made by putting other elements into a structure from the Materials Project or the Crystallography Open Database and relaxing it with the learned potential PET-OMat"}, "values": {"sites": {"Gd": {"isomer_shift_mm_per_s": 0.66, "quadrupole_coupling_mm_per_s": {"from": -0.28, "to": -0.26}, "Vzz_1e21_V_per_m2": {"from": -0.63, "to": -0.59}, "asymmetry": {"from": 0.27, "to": 0.28}, "Vzz_axis": "along c (towards a neighbouring Te)"}}}, "ground_state": {"method": "r²SCAN+rVV10", "program": "dft", "energy_above_hull_meV_per_atom": 0, "magnetic_order": "ferrimagnetic", "kind_of_order_is_decided_in_this_method": false}, "notes_on_the_results": {"notes": ["At Gd, a coarser mesh of k-points changes the quadrupole coupling by 0.02 mm/s.", "No hyperfine field is given, since in our tests at Eu and Gd its contact part was 3 to 8 times the whole measured field.", "The remaining notes are on the crystal's structure and ground state.", "The ground state's moments on uranium are the spins alone, without the orbital moments that spin–orbit coupling brings. The real moments on uranium, and their order, may be quite different, and in many such metals they vanish.", "The magnetic order is undecided, since the lowest states are too close to rank with confidence."]}, "run_times": {"this_property": ["r²SCAN+rVV10 single point with electric field gradients (32 atoms, 108 k-points, spin-polarised): 16 min on 16 vCPUs (Intel Xeon).", "r²SCAN+rVV10 single point with electric field gradients on a coarser k-mesh as a check (32 atoms, 60 k-points, spin-polarised): 6.1 min on 16 vCPUs (Intel Xeon).", "Together these used 5.9 vCPU-hours."]}}